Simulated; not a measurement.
{"formula": "AgCdInS3", "space_group": "Cm", "property": "relaxed structure and formation energy", "method": {"name": "r²SCAN+rVV10", "program": "dft", "known_error": "On compounds with a large volume per atom in our tests, it missed measured formation enthalpies by 0.06 eV per atom and volumes by 1.7% on average. Its competing phases and elements may have used any of our builds. Put on one zero, their energies agreed within 0.13 meV per atom in nine of ten, but about one magnetic run in fifty ended in another state."}, "notes": ["A learned potential took the relaxation's first steps, and DFT finished it. No distortion of lower symmetry was looked for, except any that an order of spins or orbitals brings, so the crystal may be unstable against one.", "The hull is built from a list of measured and predicted phases of these elements, in the same method. Most of those were relaxed by a learned potential and then loosely by DFT, which in a few left the potential's cell as it was.", "In our tests the cohesive energies of 22 transition metals missed by 0.4 eV per atom on average, and a compound carries its elements' errors in proportion.", "A label such as S1 counts that element's sites, in the structure's order.", "Our list of phases has no other structure of this formula, so none was compared.", "r²SCAN+rVV10 puts Cu's and Ag's filled d levels too high, so such a compound's gap is typically 0.6 to 1.1 eV too narrow, and can close."], "caution": "Some of these results are doubtful; see the notes after them.", "structure": {"cell": {"a": 13.647, "b": 4.076, "c": 5.87, "beta": 115.59}, "sites": [["Ag", "2a", 0, 0, 0], ["Cd", "2a", 0.3358, 0, 0.3373], ["In", "2a", 0.6627, 0, 0.6511], ["S", "2a", 0.167, 0, 0.9073], ["S", "2a", 0.5004, 0, 0.2547], ["S", "2a", 0.829, 0, 0.5848]], "relaxed_in": "r²SCAN+rVV10", "before_relaxation": {"source": "a calculated one, made by putting other elements into a structure from the Materials Project or the Crystallography Open Database and relaxing it with the learned potential PET-OMat", "space_group": "Cm", "cell": {"a": 13.814, "b": 4.155, "c": 5.92, "beta": 115.36}, "sites": [["Ag", "2a", 0, 0, 0], ["Cd", "2a", 0.3358, 0, 0.3292], ["In", "2a", 0.6641, 0, 0.6445], ["S", "2a", 0.1667, 0, 0.8996], ["S", "2a", 0.5016, 0, 0.2483], ["S", "2a", 0.8308, 0, 0.5795]]}}, "values": {"formation_energy_eV_per_atom": -0.615, "energy_above_hull_meV_per_atom": 20, "cohesive_energy_eV_per_atom": 3.34, "band_gap_eV": 0.56, "gap_is_direct": false, "least_direct_gap_eV": 0.58, "density_g_per_cm3": 4.86, "volume_Å3_per_atom": 24.54, "magnetic_order": "none", "dimensions_of_bonding": 3, "is_polar": true, "nearest_neighbours_Å": {"In–S": 2.42, "Cd–S": 2.49, "Ag–S": 2.53}, "neighbours": {"Ag": "4 S (2 at 2.53, 1 at 2.54 and 1 at 2.56 Å) [AgS₄ tetrahedron]", "Cd": "4 S (1 at 2.49, 2 at 2.53 and 1 at 2.58 Å) [CdS₄ tetrahedron]", "In": "4 S (1 at 2.42, 1 at 2.46 and 2 at 2.52 Å) [InS₄ tetrahedron]", "S1": "2 In at 2.52 Å, 1 Ag at 2.56 Å and 1 Cd at 2.58 Å", "S2": "1 In at 2.42 Å, 1 Cd at 2.49 Å and 2 Ag at 2.53 Å", "S3": "1 In at 2.46 Å, 2 Cd at 2.53 Å and 1 Ag at 2.54 Å"}, "lowest_mixture_of_other_formulas": [{"formula": "CdIn2S4", "space_group": "Fd-3m", "share_of_atoms": 0.583, "formation_energy_eV_per_atom": -0.819, "structure_is_from": "the Materials Project"}, {"formula": "Ag2S", "space_group": "P2_1/c", "share_of_atoms": 0.25, "formation_energy_eV_per_atom": -0.107, "structure_is_from": "the Materials Project"}, {"formula": "CdS", "space_group": "P6_3mc", "share_of_atoms": 0.167, "formation_energy_eV_per_atom": -0.786, "structure_is_from": "the Materials Project"}], "energy_above_that_mixture_meV_per_atom": 20}, "notes_on_the_results": {"notes": ["With a gap as narrow as this crystal's, r²SCAN+rVV10 can put the wrong valley lowest, as it does in Ge.", "Through its 4 S, Ag shares corners with 2 Ag (Ag–S–Ag 108°), 5 Cd and 5 In. Through its 4 S, Cd shares corners with 5 Ag, 2 Cd (Cd–S–Cd 107°) and 5 In. Through its 4 S, In shares corners with 5 Ag, 5 Cd and 2 In (In–S–In 108°).", "The formation energy is relative to fcc Ag, hcp Cd, fcc In and orthorhombic S₈.", "No moments survive from a start with parallel spins.", "The band gap is indirect, from the zone-boundary point k = (1, 0, 0) to Γ. The least direct gap lies at Γ. Here k is in the reciprocal axes of the conventional cell."]}, "run_times": {"relaxation_and_ground_state": ["The learned potential PET-MAD, first guess at the structure, which DFT may not use (6 atoms): 9 s on 4 vCPUs (Intel Xeon).", "r²SCAN+rVV10 single point, 3 runs (6 atoms): from 11 s (243 k-points) to 21 s (384 k-points) on 4 vCPUs, summing to 52 s.", "r²SCAN+rVV10 relaxation (6 atoms, 135 k-points, 5 steps): 22 s on 4 vCPUs (Intel Xeon Platinum 8488C).", "r²SCAN+rVV10 single point with band energies, 2 runs (6 atoms, 144 k-points): 7 s (bands at 10 k-points) and 39 s (bands at 283 k-points) on 4 vCPUs (Intel Xeon 6975P-C).", "Together these used 8.6 vCPU-minutes."]}}